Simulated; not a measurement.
{"formula": "Mg5In2Sn", "space_group": "I4/mmm", "property": "optical response and colour of a metal", "method": {"name": "r²SCAN", "program": "dft", "known_error": "In our tests on 21 metals, its reflectance near 633 nm missed the measured one by 4 percentage points in the median, but by 19 to 28 in copper, TiN and AuAl₂, and in an earlier test by 38 in VN."}, "notes": ["The spectrum is that of independent particles, without local fields or spin–orbit coupling. The free electrons' damping isn't calculated, but taken as 0.1 eV. The transitions between bands are smeared by 0.1 eV, and their lifetimes, which would smooth peaks and dips, are left out.", "A reflectance is a flat surface's at normal incidence, and the colour is that of its mirror reflection in daylight. They and ε are means over polarisations. The film is free-standing and has that mean ε, and the sunlight is AM1.5G. The sphere is far smaller than the wavelength, and a value for a range is a mean over photon energy.", "The lowest plasmon is taken as the first energy at which ε₁ rises through zero with an ε₂ under 2, or under 5 if that zero is sharp. The strongest peak of energy loss can lie far higher. Over 8 eV ε₁ often grazes zero, so the plasmon can be many eV wide, and another zero could have counted. Its energy hasn't been tested against measurement."], "structure": {"cell": {"a": 4.516, "c": 17.626}, "sites": [["Mg", "2a", 0, 0, 0], ["Mg", "8g", 0, 0.5, 0.1254], ["In", "4e", 0, 0, 0.2475], ["Sn", "2b", 0, 0, 0.5]], "relaxed_in": "r²SCAN", "starting_structure": "a calculated one from the Alexandria database"}, "values": {"unscreened_plasma_energy_of_free_electrons_eV": 7.29, "least_unscreened_plasma_energy_over_polarisations_eV": 6.66, "polarisation_of_plasmon_and_onset": "across c", "lowest_plasmon_eV": 11.9, "interband_onset_eV": null, "reflectance_percent": {"450 nm": 81, "550 nm": 80, "633 nm": 77, "650 nm": 77}, "permittivity_at_633_nm": {"ε1": -25, "ε2": 26}, "interband_ε2": {"0.5 eV": 87, "0.75 eV": 46, "1 eV": 34, "1.25 eV": 38, "1.5 eV": 49, "2 eV": 26, "3 eV": 8.5, "5 eV": 1.5}, "plasmonic_quality_−ε1/ε2_at_633_nm": 0.96, "colour_CIELAB": {"L*": 92, "a*": -1, "b*": -1, "C*": 1}, "sunlight_absorbed_by_an_opaque_piece_percent": 20, "daylight_through_a_10_nm_film_percent": 14, "width_of_hyperbolic_range_eV": 0.0, "absorption_of_a_small_sphere_in_water_um2_per_um3": {"400 to 700 nm": 7.2, "700 to 1350 nm": 2.4}, "mean_interband_ε2_from_800_to_2500_nm": 45}, "ground_state": {"method": "r²SCAN", "program": "dft", "energy_above_hull_meV_per_atom": 55, "magnetic_order": "none"}, "notes_on_the_results": {"notes": ["The free electrons' plasma energy is 7.29 eV (7.6 across c and 6.7 along c). The plasmon is given for light polarised across c, where the crystal conducts best. With the transitions between bands, the lowest plasmon lies at 11.90 eV, where that polarisation's ε₁ rises through zero and ε₂, with the free electrons' part, is 0.10.", "Up to 8 eV, the mean ε₂ of the transitions between bands has a local peak of 50 at 1.5 eV. For light polarised across c, the ε₂ of the transitions between bands is already over 1 at 0.3 eV, the lowest energy that is looked at, so no onset is given. A clear window, in which it stays under 1 just above the plasmon, is looked for only where the plasmon lies under 5 eV.", "At 633 nm, by axis, ε is −32 + 25i across c and −12 + 28i along c. Depending on the polarisation, it reflects 82% across c and 68% along c, a contrast of 14 points.", "The absorption of a small sphere of it in water has no strong, clear peak between 0.5 and 5 eV, but rises to 102 μm² per μm³ by 5 eV. The sphere's plasmon needs ε₁ near −3.5 and a small ε₂."]}, "run_times": {"this_property": ["r²SCAN single point with independent-particle optics (8 atoms, 400 k-points, 200-point k-mesh for the optics, 98 bands, k·p interpolation between the k-points): 47 s on 4 vCPUs (AMD EPYC)."]}}